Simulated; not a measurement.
{"formula": "MgZrSe3", "space_group": "P2_1/m", "property": "relaxed structure and formation energy", "method": {"name": "r²SCAN+rVV10", "program": "dft"}, "notes": ["The hull is built from a list of measured and predicted phases of these elements, in the same method. Most of those were relaxed by a learned potential and then loosely by DFT, which in a few left the potential's cell as it was.", "In our tests the cohesive energies of 22 transition metals missed by 0.4 eV per atom on average, and a compound carries its elements' errors in proportion.", "A label such as Se1 counts that element's sites, in the structure's order.", "The formation energy is relative to hcp Mg, ω-Zr (lower in r²SCAN+rVV10 than its usual form) and trigonal Se.", "Our list of phases has no other structure of this formula, so none was compared."], "caution": "Some of these results are doubtful; see the notes after them.", "values": {"formation_energy_eV_per_atom": -1.481, "energy_above_hull_meV_per_atom": 50, "cohesive_energy_eV_per_atom": 4.66, "band_gap_eV": 0.83, "gap_is_direct": true, "least_direct_gap_eV": 0.83, "density_g_per_cm3": 4.87, "volume_Å3_per_atom": 24.02, "magnetic_order": "none", "dimensions_of_bonding": 3, "is_polar": false, "nearest_neighbours_Å": {"Mg–Se": 2.6, "Zr–Se": 2.6}, "neighbours": {"Mg": "6 Se at 2.60 to 2.89 Å [MgSe₆ octahedron, uneven bonds, angles 82 to 99°]", "Zr": "6 Se at 2.60 to 2.76 Å [ZrSe₆ octahedron]", "Se1": "3 Mg (2 at 2.60 and 1 at 2.74 Å) and 1 Zr at 2.60 Å", "Se2": "3 Mg (1 at 2.70 and 2 at 2.89 Å) and 2 Zr at 2.76 Å", "Se3": "3 Zr (2 at 2.66 and 1 at 2.73 Å)"}, "shortest_distances_of_other_pairs_Å": {"Mg–Zr": 3.37, "Mg–Mg": 3.66, "Zr–Zr": 3.85}, "lowest_mixture_of_other_formulas": [{"formula": "ZrSe2", "space_group": "P-3m1", "share_of_atoms": 0.6, "formation_energy_eV_per_atom": -1.57, "structure_is_from": "the Materials Project"}, {"formula": "MgSe", "space_group": "Fm-3m", "share_of_atoms": 0.4, "formation_energy_eV_per_atom": -1.473, "structure_is_from": "the Materials Project"}], "energy_above_that_mixture_meV_per_atom": 50}, "structure": {"cell": {"a": 6.796, "b": 3.845, "c": 9.387, "beta": 101.65}, "sites": [["Mg", "2e", 0.2168, 0.25, 0.47], ["Zr", "2e", 0.3483, 0.25, 0.8364], ["Se", "2e", -0.0132, 0.25, 0.678], ["Se", "2e", 0.5392, 0.25, 0.3425], ["Se", "2e", 0.7358, 0.25, -0.01]], "relaxed_in": "r²SCAN+rVV10", "before_relaxation": {"source": "a calculated one from the Alexandria database", "space_group": "P2_1/m", "cell": {"a": 7.274, "b": 3.968, "c": 9.674, "beta": 95.77}, "sites": [["Mg", "2e", 0.1226, 0.25, 0.3964], ["Zr", "2e", 0.426, 0.25, 0.8337], ["Se", "2e", 0.092, 0.25, 0.6665], ["Se", "2e", 0.4524, 0.25, 0.3223], ["Se", "2e", 0.7252, 0.25, 0.0177]]}}, "notes_on_the_results": {"notes": ["DFT reaches this structure both by itself and after a learned potential has taken the relaxation's first steps. No distortion of lower symmetry was looked for, except any that an order of spins or orbitals brings, so the crystal may be unstable against one.", "The crystal's relaxation moved far from the starting structure.", "Through its 6 Se, Mg shares a face with 1 Zr, edges with 6 Mg, and corners with 6 Zr. Through its 6 Se, Zr shares a face with 1 Mg, edges with 4 Zr, and corners with 6 Mg.", "No moments survive from a start with parallel spins.", "The band gap is direct, at Γ.", "At its size, the gap in r²SCAN+rVV10 is typically 20 to 40% too narrow, by our tests, and can be under half the real one."], "on_the_method": {"known_error": "On compounds with a large volume per atom in our tests, it missed measured formation enthalpies by 0.06 eV per atom and volumes by 1.7% on average. Its competing phases and elements may have used any of our builds. Put on one zero, their energies agreed within 0.13 meV per atom in nine of ten, but about one magnetic run in fifty ended in another state."}}, "run_times": {"relaxation_and_ground_state": ["The learned potential PET-MAD, first guess at the structure, which DFT may not use (10 atoms): 15 s on 4 vCPUs (Intel Xeon).", "r²SCAN+rVV10 single point, 3 runs (10 atoms): from 13 s (36 k-points, spin-polarised) to 17 s (160 k-points) on 4 vCPUs (AMD EPYC), summing to 45 s.", "r²SCAN+rVV10 single point, 2 runs (10 atoms, 192 k-points): 9 to 10 s each on 16 vCPUs (AMD EPYC).", "r²SCAN+rVV10 relaxation, 2 runs (10 atoms): 5 s (36 k-points, 2 steps) and 12 s (80 k-points, 8 steps) on 16 vCPUs (AMD EPYC).", "r²SCAN+rVV10 relaxation (10 atoms, 24 k-points, 11 steps): 20 s on 4 vCPUs (AMD EPYC).", "r²SCAN+rVV10 single point with band energies, 2 runs (10 atoms, 96 k-points): 7 s (bands at 33 k-points) and 10 s (bands at 161 k-points) on 16 vCPUs (AMD EPYC).", "r²SCAN+rVV10 single point with band energies (10 atoms, 96 k-points, bands at 10 k-points): 13 s on 4 vCPUs (AMD EPYC).", "Together these used 20 vCPU-minutes."]}}